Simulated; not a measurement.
{"formula": "In4(P2S6)3", "space_group": "P2_1/c", "property": "relaxed structure and ground state", "method": {"name": "PBE0", "program": "dft", "in_general": "The crystal is relaxed with density functional theory in a plane-wave PAW code, using PBE0, a hybrid functional with a quarter of exact exchange, with spin. DFT starts from a learned potential's guess (PET-MAD or PET-OMat) where that lies near the starting structure, and from the starting structure too where the guess goes far. A few collinear magnetic orders are tried wherever a moment survives, and the relaxation keeps the starting symmetry unless such an order lowers it. All this is at 0 K, for perfectly ordered crystals, without zero-point energy, spin–orbit coupling, a Hubbard U or long-range dispersion forces. Here r²SCAN relaxes each crystal first and searches its magnetic orders. PBE0 then relaxes it again on a coarser k-mesh, and its energy is corrected to the usual mesh by the change that r²SCAN shows between the two. In HSE06, where we tested it, that leaves an error of about 2 meV per atom in an insulator, and up to 20 in a metal. Where both functionals give a crystal no moments and a gap of over 0.15 eV, and r²SCAN shows that the coarser mesh displaces its structure, that is corrected in the same way.", "caveats": ["Here k is in the reciprocal axes of the conventional cell. PBE0 is meant for wide gaps. In our tests, those that it put under 5 eV were 0.5 eV too wide on average, though ZnO's and AgCl's were a little too narrow."]}, "notes": ["Its formula, as written here, counts as 2 formula units."], "values": {"volume_Å3_per_atom": 25.44, "density_g_per_cm3": 2.85, "formation_energy_eV_per_atom": -0.452, "band_gap_eV": 3.26, "least_direct_gap_eV": 3.28, "magnetic_order": "none"}, "structure": {"cell": {"a": 7.605, "b": 10.593, "c": 18.379, "beta": 105.82}, "sites": [["In", "4e", 0.0007, 0.1484, 0.3238], ["In", "4e", 0.0023, 0.1793, 0.0105], ["P", "4e", 0.1507, 0.0084, 0.8522], ["P", "4e", 0.1513, 0.5136, 0.6833], ["P", "4e", 0.1509, 0.0038, 0.5137], ["S", "4e", 0.2188, 0.5048, 0.5818], ["S", "4e", 0.2211, 0.5079, 0.9166], ["S", "4e", 0.2185, 0.1732, 0.9125], ["S", "4e", 0.2302, 0.0141, 0.7568], ["S", "4e", 0.2237, 0.6563, 0.078], ["S", "4e", 0.231, 0.6496, 0.4129], ["S", "4e", 0.2304, 0.6745, 0.74], ["S", "4e", 0.2333, 0.1445, 0.2429], ["S", "4e", 0.2317, 0.1552, 0.5809]], "relaxed_in": "PBE0", "starting_structure": "a measured one from the Crystallography Open Database", "before_relaxation": {"space_group": "P2_1/c", "cell": {"a": 6.842, "b": 10.528, "c": 18.266, "beta": 107.67}, "sites": [["In", "4e", 0.0017, 0.1505, 0.3237], ["In", "4e", 0.0024, 0.1801, 0.012], ["P", "4e", 0.1702, 0.008, 0.8538], ["P", "4e", 0.1697, 0.5129, 0.6851], ["P", "4e", 0.1706, 0.0023, 0.5161], ["S", "4e", 0.2454, 0.5045, 0.5837], ["S", "4e", 0.2462, 0.5104, 0.918], ["S", "4e", 0.2476, 0.1735, 0.9162], ["S", "4e", 0.2523, 0.0173, 0.7567], ["S", "4e", 0.2518, 0.6574, 0.0814], ["S", "4e", 0.259, 0.6532, 0.4138], ["S", "4e", 0.2588, 0.674, 0.7457], ["S", "4e", 0.261, 0.149, 0.2445], ["S", "4e", 0.2622, 0.155, 0.5847]]}}, "measured": ["Measured at an unlisted temperature: a = 6.842 Å, b = 10.528 Å, c = 18.266 Å and β = 107.67° (Diehl and Carpentier, Acta Crystallographica B 34, 1097, 1978; COD 2106499). The relaxed volume is 13.6% larger. In the measured cell, the relaxed fractional coordinates put every atom within 0.20 Å of its measured place."], "notes_on_the_results": {"notes": ["Relaxed In₄(P₂S₆)₃ (its formula unit is taken as In₂P₃S₉): space group P2_1/c, 56 atoms in the primitive cell, 25.44 Å³ per atom, 2.85 g/cm³", "Neighbours: In1 and In2 have 6 S at 2.56 to 2.80 Å [InS₆ octahedron, angles 79 to 106°]. P1, P2 and P3 have 3 S at 2.00 to 2.07 Å and 1 P at 2.21 Å. S1, S3 and S5 have 1 P at 2.05 to 2.07 Å and 2 In at 2.66 to 2.80 Å. S2, S4, S6, S7, S8 and S9 have 1 P at 2.00 to 2.01 Å and 1 In at 2.56 to 2.63 Å (P–S–In 99 to 108°). The shortest In–In distance is 3.82 Å.", "The strongest bonds, judged by their lengths, form layers, and the shortest contact between those is S–S at 4.41 Å.", "Formation energy: −0.452 eV per atom, from tetragonal In (space group I4/mmm), black P (space group Cmce; measured enthalpies usually start from red P or else from white P, which lies higher) and orthorhombic S₈ (space group Fddd).", "Magnetism: no moments.", "r²SCAN had relaxed the crystal to 23.64 Å³ per atom.", "Band gap (PBE0): 3.26 eV, indirect, from the zone-boundary point k = (0.5, 0, 0) to Γ. The least direct gap is 3.28 eV, at Γ. On this structure r²SCAN's gap is 1.96 eV, and its least direct gap is 1.97 eV. Here k is in the reciprocal axes of the conventional cell. PBE0 is meant for wide gaps. In our tests, those that it put under 5 eV were 0.5 eV too wide on average, though ZnO's and AgCl's were a little too narrow."]}, "run_times": {"this_calculation": ["The learned potential PET-MAD, first guess at the structure, which DFT may not use (56 atoms): 12 s on 4 vCPUs (Intel Xeon).", "r²SCAN single point, 2 runs (56 atoms): 22 s (12 k-points, spin-polarised) and 29 s (30 k-points) on 16 vCPUs.", "r²SCAN single point (56 atoms, 4 k-points): 73 s on 4 vCPUs (Intel Xeon).", "r²SCAN relaxation, 2 runs (56 atoms): 40 s (36 k-points, 2 steps) and 58 s (12 k-points, 9 steps) on 16 vCPUs.", "PBE0 relaxation, 2 runs (56 atoms): 87 s (4 k-points, 2 steps) and 6.5 min (6 k-points, 8 steps) on 32 vCPUs.", "r²SCAN single point with band energies, 2 runs (56 atoms, 12 k-points): 20 s (bands at 10 k-points) and 59 s (bands at 34 k-points) on 16 vCPUs (AMD EPYC).", "PBE0 single point with band energies (56 atoms, 4 k-points, bands at 1 k-point): 2.2 min on 32 vCPUs (Intel Xeon).", "Together these used 6.5 vCPU-hours."]}}